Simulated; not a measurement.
{"formula": "MnO2", "space_group": "R-3m", "property": "Bader charges", "method": {"name": "r²SCAN+U+rVV10 (U = 1.7 eV on Mn), with Bader's analysis of the density", "program": "our DFT code", "known_error": "In our tests on over 100 crystals, our DFT code's and VASP's mean charges of an element differed by 0.01 e in the median, and by about 0.3 e at most, in perchlorates, where our DFT code's match a calculation with all the electrons."}, "notes": ["A Bader charge is not an oxidation state: in a salt it's usually smaller, and in an alloy it also counts how the atoms share the space.", "Our own script averages the atoms' charges, and gives any maximum of the density on a bond between two like atoms of a non-metal or metalloid to those atoms.", "The remaining notes are on the crystal's structure and ground state.", "In our tests on oxides, the gap in r²SCAN with a U missed measured ones by 0.5 eV on average, and was about as often too wide as too narrow.", "r²SCAN+U+rVV10 can choose the wrong magnetic order, or give one to a crystal that really has none."], "caution": "The crystal's structure or ground state is in some doubt; see the notes after the results.", "values": {"mean_charges_e": {"Mn": 1.99, "O": -1.0}, "mean_basin_volumes_Å3": {"Mn": 6.8, "O": 12.3}}, "structure": {"cell": {"a": 2.863, "c": 26.515}, "sites": [["Mn", "6c", 0, 0, 0.0835], ["O", "6c", 0, 0, 0.2142], ["O", "6c", 0, 0, 0.3811]], "relaxed_in": "r²SCAN+U+rVV10 (U = 1.7 eV on Mn)", "starting_structure": "a calculated one from the Open Quantum Materials Database"}, "ground_state": {"method": "r²SCAN+U+rVV10", "program": "our DFT code", "energy_above_hull_meV_per_atom": 73, "magnetic_order": "ferromagnetic", "kind_of_order_is_decided_in_this_method": false}, "notes_on_the_results": {"notes": ["The remaining notes are on the crystal's structure and ground state.", "The crystal's relaxation began in space group P-1 with 6 atoms in the primitive cell, and ended within 0.03 Å of the higher symmetry of space group R-3m.", "The crystal lies 73 meV per atom above another structure of this formula, a measured one (COD 1514234) in space group P4_2/mnm.", "The magnetic order is undecided, since the lowest states are too close to rank with confidence.", "The gap depends on the order: in r²SCAN+U+rVV10 and on the same k-points, another state, with opposed spins and no net moment, has a gap that is 0.14 eV wider."]}, "run_times": {"this_property": ["Our DFT code, r²SCAN+U+rVV10 single point with Bader charges (6 atoms, 728 k-points, spin-polarised): 39 s on 16 vCPUs (Intel Xeon)."]}}